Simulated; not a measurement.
{"formula": "CaFe2Si2", "space_group": "I4/mmm", "property": "altermagnetism and spin splitting", "method": {"name": "r²SCAN", "program": "dft", "known_error": "Its classing of a given order agreed with a second analysis for all 137 antiferromagnets in our tests, so it is as sure as the calculated order and structure."}, "notes": ["These values belong to the calculated collinear order, which may well not be the real one, and another order would have others.", "In the calculated order, spins are opposed in half of the Fe–Fe pairs at 2.75 Å and in half at 3.90 Å. The real crystal's pattern can be another.", "The remaining notes are on the crystal's structure and ground state.", "r²SCAN puts the magnetic metals Cr, Fe and Co too low in energy beside many of their compounds, so one that has been made can seem unstable, most of all where that element is among its competing phases.", "r²SCAN can give a metal moments that are too large, or that the real one lacks, and can choose the wrong order."], "caution": "The crystal's structure or ground state is in some doubt; see the notes after the results.", "values": {"is_altermagnet": false, "largest_spin_moment_within_a_sphere_μB": 2.35}, "structure": {"cell": {"a": 3.896, "c": 10.414}, "sites": [["Ca", "2a", 0, 0, 0], ["Fe", "4d", 0, 0.5, 0.25], ["Si", "4e", 0, 0, 0.3795]], "relaxed_in": "r²SCAN", "starting_structure": "a calculated one from the Materials Project"}, "ground_state": {"method": "r²SCAN", "program": "dft", "energy_above_hull_meV_per_atom": 33, "magnetic_order": "antiferromagnetic"}, "notes_on_the_results": {"notes": ["It isn't an altermagnet, since a translation takes one spin's atoms to the other's, which makes the two spins' bands the same at every k-point. None of the orders that were searched is one.", "The remaining notes are on the crystal's structure and ground state.", "In its magnetic order, a distortion strains the crystal by up to 1.4% and shifts atoms by up to 0.08 Å, which is averaged out in the structure that is given."]}}